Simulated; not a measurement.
{"formula": "C15H17NO5S2", "space_group": "P2_1", "property": "refractive index and optical absorption", "method": {"name": "r²SCAN+rVV10 by independent particles, moved to HSE06's gap, without excitons, local fields, phonons or spin–orbit coupling", "program": "dft", "known_error": "In our tests on three crystals of molecules or rare-gas atoms the refractive index was 6 to 9% too high, partly because their relaxed cells are denser than the measured ones."}, "notes": ["Local fields, which are strong in a molecule or a molecular ion, would lower the index most along its bonds, and can halve the birefringence, though they hardly changed a carbonate's.", "The onsets rest on HSE06's gap, which is too narrow in such crystals, and leave out excitons, which lower a real edge and so take back much of that error, or reverse it. In our two tests, that gap lay 0.3 and 0.4 eV above the measured edge of absorption.", "Coordinates of k are in the reciprocal axes of the conventional cell.", "The remaining notes are on the crystal's structure and ground state.", "In a crystal of molecules, the gap in r²SCAN+rVV10 was typically 35 to 45% narrower than by G₀W₀ in our tests."], "values": {"refractive_index_at_long_wavelengths": 1.79, "electronic_permittivity": 3.2, "refractive_index_at_589_nm": 1.85, "refractive_index_at_589_nm_by_polarisation": {"at 38° from a": 1.69, "along b": 1.79, "at 28° from c": 2.06}, "birefringence_at_long_wavelengths": 0.284, "birefringence_at_589_nm": 0.366, "abbe_number": 14, "onset_of_direct_absorption_at_1_per_μm_eV": 3.21, "onset_above_band_gap_eV": 0.02, "onset_of_direct_absorption_at_10_per_μm_eV": 3.81, "direct_absorption_at_589_nm_per_μm": 0, "efficiency_of_an_ideal_solar_cell_0.5_μm_thick_by_direct_absorption_percent": 2.5}, "structure": {"cell": {"a": 10.103, "b": 5.089, "c": 15.186, "beta": 100.41}, "sites": [["C", "2a", 0.0015, 0, 0.4118], ["C", "2a", 0.1085, 0.5182, 0.107], ["C", "2a", 0.1305, 0.4478, 0.0231], ["C", "2a", 0.1714, 0.7418, 0.1492], ["C", "2a", 0.1677, 0.3899, 0.3698], ["C", "2a", 0.2165, 0.5984, 0.9801], ["C", "2a", 0.2432, 0.5409, 0.8937], ["C", "2a", 0.258, 0.8918, 0.1088], ["C", "2a", 0.2801, 0.8184, 0.0247], ["C", "2a", 0.3108, 0.8866, 0.5672], ["C", "2a", 0.3283, 0.6915, 0.855], ["C", "2a", 0.3464, 0.6236, 0.7625], ["C", "2a", 0.3957, 0.9144, 0.9033], ["C", "2a", 0.4316, 0.764, 0.629], ["C", "2a", 0.4383, 0.386, 0.388], ["H", "2a", 0.0069, 0.5869, 0.5237], ["H", "2a", 0.0431, 0.3997, 0.1404], ["H", "2a", 0.0858, 0.3773, 0.6122], ["H", "2a", 0.093, 0.884, 0.4188], ["H", "2a", 0.082, 0.2767, 0.9892], ["H", "2a", 0.154, 0.7995, 0.2148], ["H", "2a", 0.1715, 0.5957, 0.3503], ["H", "2a", 0.1941, 0.3686, 0.4426], ["H", "2a", 0.1942, 0.3753, 0.856], ["H", "2a", 0.2187, 0.8059, 0.5851], ["H", "2a", 0.3088, 0.0629, 0.1412], ["H", "2a", 0.3015, 0.229, 0.6294], ["H", "2a", 0.3151, 0.8332, 0.4981], ["H", "2a", 0.4317, 0.5541, 0.6137], ["H", "2a", 0.4284, 0.3574, 0.4579], ["H", "2a", 0.4308, 0.5952, 0.3712], ["H", "2a", 0.4577, 0.9508, 0.7592], ["O", "2a", 0.292, 0.4239, 0.7255], ["O", "2a", 0.3011, 0.944, 0.3487], ["O", "2a", 0.31, 0.1648, 0.5699], ["O", "2a", 0.3652, 0.9686, 0.9863], ["O", "2a", 0.4757, 0.0621, 0.878], ["N", "2a", 0.4202, 0.7907, 0.7227], ["S", "2a", 0.0043, 0.253, 0.3286], ["S", "2a", 0.2959, 0.2268, 0.3195]], "relaxed_in": "r²SCAN+rVV10", "starting_structure": "a measured one from the Crystallography Open Database"}, "ground_state": {"method": "r²SCAN+rVV10", "program": "dft", "energy_above_hull_meV_per_atom": 208, "magnetic_order": "none"}, "notes_on_the_results": {"notes": ["Every transition is moved up by 0.86 eV, which makes the least direct gap 3.21 eV, as in HSE06. That is also its band gap, to within 0.02 eV.", "The transition across r²SCAN+rVV10's least direct gap, at a point near k = (0.5, 0.41, 0), is forbidden or nearly so: its Kane energy 2|p|²/m is under 0.01 eV. The first transition at that point whose mean Kane energy is 1 eV or more lies 0.96 eV higher.", "Some polarisation reaches 1 per μm at 3.21 eV, and at 3.59 eV all of them do, a spread of 0.38 eV. The first polarisation lies at 14° from c and the last at 28° from a, 86° apart. In between, the strongest absorption falls back to 0.97 per μm, at 3.50 eV.", "Up to 10 eV, the mean ε₂, smoothed by 0.1 eV, has peaks of 3.7 at 4.1 eV, 2.9 at 5.9 eV and 2.4 at 8.6 eV.", "Sunlight (AM1.5G) offers 1.1 mA/cm² above the band gap of 3.20 eV, of which a film 500 nm thick on a mirror, with no reflection at its front, absorbs 0.9. With only the radiative loss of a perfect absorber with that gap, a film's efficiency would be 2.5%.", "The remaining notes are on the crystal's structure and ground state.", "Its volume ends 7% smaller than in the measured structure from which it began. The calculation leaves out thermal and zero-point expansion."]}, "run_times": {"this_property": ["HSE06 single point with band energies (80 atoms, 18 k-points, bands at 8 k-points): 45 s on 32 vCPUs (AMD EPYC).", "r²SCAN+rVV10 single point with independent-particle optics (80 atoms, 24 k-points, 12-point k-mesh for the optics, 313 bands, k·p interpolation between the k-points): 56 s on 16 vCPUs (AMD EPYC).", "r²SCAN+rVV10 single point with independent-particle optics (80 atoms, 24 k-points, 1 k-point for the optics, 103 empty bands): 39 s on 16 vCPUs (AMD EPYC).", "Together these used 49 vCPU-minutes."]}}